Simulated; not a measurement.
{"formula": "K4MgPu3O12", "space_group": "Im-3m", "property": "Bader charges", "method": {"name": "r²SCAN+U (U = 1 eV on Pu), with Bader's analysis of the density", "program": "our DFT code", "known_error": "In our tests on over 100 crystals, our DFT code's and VASP's mean charges of an element differed by 0.01 e in the median, and by about 0.3 e at most, in perchlorates, where our DFT code's match a calculation with all the electrons."}, "notes": ["A Bader charge is not an oxidation state: in a salt it's usually smaller, and in an alloy it also counts how the atoms share the space.", "Our own script averages the atoms' charges, and gives any maximum of the density on a bond between two like atoms of a non-metal or metalloid to those atoms.", "The values leave out spin–orbit coupling.", "The remaining notes are on the crystal's structure and ground state.", "r²SCAN+U can choose the wrong magnetic order, or give one to a crystal that really has none."], "caution": "The crystal's structure or ground state is in some doubt; see the notes after the results.", "values": {"mean_charges_e": {"K": 0.86, "Mg": 1.78, "Pu": 2.68, "O": -1.1}, "mean_basin_volumes_Å3": {"K": 17.6, "Mg": 5.5, "Pu": 13.5, "O": 14.8}}, "structure": {"cell": {"a": 8.382}, "sites": [["K", "8c", 0.25, 0.25, 0.25], ["Mg", "2a", 0, 0, 0], ["Pu", "6b", 0, 0.5, 0.5], ["O", "12d", 0.25, 0, 0.5], ["O", "12e", 0.2667, 0, 0]], "relaxed_in": "r²SCAN+U (U = 1 eV on Pu)", "starting_structure": "a calculated one from the Alexandria database"}, "ground_state": {"method": "r²SCAN+U", "program": "our DFT code", "energy_above_hull_meV_per_atom": 54, "magnetic_order": "ferromagnetic"}, "notes_on_the_results": {"notes": ["The remaining notes are on the crystal's structure and ground state.", "The ground state's moments on plutonium are the spins alone, without the orbital moments that spin–orbit coupling brings. The real moments on plutonium, and their order, may be quite different, or they may vanish.", "The gap depends on the magnetic order: on the k-points of the final runs in r²SCAN+U, an order with opposed spins at +4.1 meV per Pu has a gap about 0.3 eV wider than the given order's.", "An order of the f orbitals shifts atoms by up to 0.02 Å, which is averaged out in the structure that is given."]}, "run_times": {"this_property": ["Our DFT code, r²SCAN+U single point with Bader charges (20 atoms, 160 k-points, spin-polarised): 39 s on 16 vCPUs (Intel Xeon)."]}}